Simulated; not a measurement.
{"formula": "BaCa(O2)2", "space_group": "P-1", "property": "surface energy and band edges", "of": {"face": "(1 1 0)", "termination": "O, with O at 0.25 Å and BaCa at 0.69 Å beneath it as cut"}, "method": {"name": "r²SCAN on a slab, with HSE06 for the band edges that are marked so", "program": "dft", "known_error": "In our tests on ten faces, ionisation energies were on average 0.4 eV off in HSE06 and 0.8 in r²SCAN, and up to 1.1 and 1.7 too low (MgO), and seven faces' affinities 0.3 and 0.4 eV off on average, and up to 0.9 and 1.2; the surface energy is untested."}, "notes": ["The cut breaks 6.8 Ba–O (2.69 Å) and 6.8 Ca–O (2.41 Å) bonds per nm², for the two new faces together.", "The slab is bare and stoichiometric. A learned potential (PET-OMat) chose its cut and starting positions, from which r²SCAN relaxed it, with its middle held. A reconstruction may have been missed.", "The remaining notes are on the crystal's structure and ground state.", "The gap in r²SCAN is typically 20 to 30% too narrow, by our tests."], "values": {"surface_energy_J_per_m2": 0.36, "ionisation_energy_eV": 3.84, "electron_affinity_eV": 0.73, "ionisation_energy_hse06_eV": 4.7, "electron_affinity_hse06_eV": 0.06, "tensile_surface_stress_averaged_over_directions_N_per_m": 0.5, "outer_atoms_move_out_from_slab_middle_A": {"O": -0.06}}, "structure": {"cell": {"a": 3.963, "b": 4.114, "c": 5.643, "alpha": 88.51, "beta": 87.45, "gamma": 80.05}, "sites": [["Ba", "1a", 0, 0, 0], ["Ca", "1h", 0.5, 0.5, 0.5], ["O", "2i", 0.0641, 0.1594, 0.4968], ["O", "2i", 0.4251, 0.4318, 0.8997]], "relaxed_in": "r²SCAN", "starting_structure": "a calculated one from the Open Quantum Materials Database", "slab": {"atoms": 42, "thickness_A": 21.6, "surface_cell": {"a": 5.2, "b": 5.64, "gamma": 90.8}}}, "ground_state": {"method": "r²SCAN", "program": "dft", "energy_above_hull_meV_per_atom": 72, "magnetic_order": "none"}, "run_times": {"this_property": ["The learned potential PET-OMat, first guess at the structure, which DFT may not use (6 atoms): 11 s on 4 vCPUs (AMD EPYC).", "The learned potential PET-OMat, screening and relaxations of candidate slabs, 3 runs (at most 128 atoms): from 88 s (1 face) to 7.8 min (13 faces) on 16 vCPUs (AMD EPYC), summing to 11 min.", "r²SCAN relaxation in a fixed cell, 8 runs (cell with vacuum): from 10 s (18 atoms, 20 k-points, 4 steps) to 40 s (42 atoms, 9 k-points, 5 steps) on 16 vCPUs, summing to 3.0 min.", "r²SCAN single point, 9 runs: from 5 s (6 atoms, 128 k-points) to 41 s (30 atoms, 6 k-points, cell with vacuum) on 4 vCPUs, summing to 2.4 min.", "r²SCAN single point, 11 runs: from 8 s (30 atoms, 16 k-points, cell with vacuum) to 1.8 min (48 atoms, 98 k-points, cell with vacuum) on 16 vCPUs, summing to 4.6 min.", "r²SCAN single point with band energies, 4 runs (cell with vacuum): from 23 s (24 atoms, 30 k-points, bands at 56 k-points) to 44 s (48 atoms, 18 k-points, bands at 35 k-points) on 16 vCPUs (AMD EPYC), summing to 2.2 min.", "r²SCAN single point with band energies, 2 runs (6 atoms, bands at 1 k-point): 4 s (80 k-points) and 7 s (60 k-points) on 4 vCPUs.", "HSE06 single point with band energies (6 atoms, 60 k-points, bands at 5 k-points): 10 s on 16 vCPUs (Intel Xeon).", "HSE06 single point, 4 runs (cell with vacuum): from 17 s (18 atoms, 12 k-points) to 47 s (36 atoms, 8 k-points) on 16 vCPUs (AMD EPYC), summing to 1.9 min.", "Together these used 6.4 vCPU-hours.", "These runs were for 4 cuts of its faces together."]}}